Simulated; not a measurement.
{"formula": "Ba2PdS3", "space_group": "Immm", "property": "orbital make-up of the electronic states", "method": {"name": "r²SCAN+rVV10, with Löwdin's projections of the states", "program": "our DFT code", "known_error": "In our tests on 61 crystals, our DFT code and VASP agreed within 0.05 eV on a centre and 1 point on a share nine times in ten, but another choice of orbitals often changes a share by 10 to 60% of itself, and typically moves a centre by 0.1 eV, or by 0.3 for an early metal's d and 0.7 for a metal's p."}, "notes": ["Our DFT code projects the states on free atoms' orbitals, made orthogonal by Löwdin's method, and our own script averages over energy, so counts and shares are approximate.", "A shell's centre is the mean energy of the middle 80% of its filled states, over all its element's atoms, and its marks are the means around their 10% and 90% points. Its count includes its share of the bonds, so a formally empty shell has one too.", "Energies are from the Fermi level, and states are counted down to −12 eV, or −17 for Ba 5p and S 3p. A shell may have gaps between its marks, so its centre is a mean and needn't be a level. Weight in a distant band can pull a mark far out, and the centre too.", "Densities of states are of both spins, and are converged to about 5%, except beside narrow peaks and in dips. Those at the Fermi level are averaged over about 0.1 eV, so beside a steep edge they take in its tail.", "The rest of the states lies in shells that aren't named, such as most elements' outer s, or in no orbital, as between the atoms. Most metals' empty p shells aren't projected on, so their neighbours' counts and shares take in part of that weight.", "The empty d shell of Ba is projected on for the shares, and not for the counts.", "The d shell of Ba is wide enough to take in part of the neighbours' states, so its weight at the Fermi level can be too high.", "These states are calculated without spin–orbit coupling, which would split Ba 5p."], "values": {"filled_shells": {"Ba 5p": {"electrons_per_atom": 6.0, "centre_eV": -11.88, "lower_mark_eV": -12.9, "upper_mark_eV": -10.8}, "Pd 4d": {"electrons_per_atom": 9.0, "centre_eV": -2.37, "lower_mark_eV": -4.2, "upper_mark_eV": -0.5}, "S 3p": {"electrons_per_atom": 5.1, "centre_eV": -1.84, "lower_mark_eV": -4.1, "upper_mark_eV": -0.4}}, "states_at_the_fermi_level_per_eV_per_atom": 0.31, "mean_states_per_eV_per_atom_in_ranges_from_the_fermi_level": {"−1.5 to 0 eV": 1.16, "−0.3 to 0 eV": 1.0, "0 to 0.3 eV": 0.13, "0 to 1.5 eV": 0.095}, "shares_at_the_fermi_level_percent": {"S 3p": 58, "Pd 4d": 31, "Ba 5d": 6, "the rest": 5}, "states_at_the_fermi_level_per_eV_per_atom_of_its_element": {"Ba 5d": 0.055, "Pd 4d": 0.59, "S 3p": 0.36}}, "structure": {"cell": {"a": 4.353, "b": 4.744, "c": 15.554}, "sites": [["Ba", "4i", 0, 0, 0.3553], ["Pd", "2a", 0, 0, 0], ["S", "2d", 0.5, 0, 0.5], ["S", "4i", 0, 0, 0.1541]], "relaxed_in": "r²SCAN+rVV10", "starting_structure": "a calculated one from the Open Quantum Materials Database"}, "ground_state": {"method": "r²SCAN+rVV10", "program": "our DFT code", "energy_above_hull_meV_per_atom": 51, "magnetic_order": "none"}, "notes_on_the_results": {"notes": ["Within 1.5 eV of the Fermi level the density of states, per eV and atom and averaged over about 0.1 eV, is highest (1.91) at −0.90 eV. It stays above half of that from −1.08 to −0.12 eV. Within 1.5 eV of the Fermi level it is lowest (0.077) at +1.00 eV."]}, "run_times": {"this_property": ["Our DFT code, r²SCAN+rVV10 single point with density of states, 2 runs (6 atoms, 9×9×9 k-mesh, 16×16×16 k-mesh for the density of states): 14 to 18 s each on 16 vCPUs (AMD EPYC).", "Of these, the runs added for the analysis of the shells used 3.7 vCPU-minutes.", "Of these, the runs added for the analysis of the Fermi level used 4.8 vCPU-minutes."]}}